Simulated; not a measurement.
{"formula": "Mg6Zn2Sn", "space_group": "Immm", "property": "plasma frequency and Fermi velocity", "method": {"name": "r²SCAN", "program": "The DFT code and BoltzTraP2 26.3.1", "known_error": "In our tests on 28 metals, its plasma frequencies missed the measured ones by 13% in the median and were mostly too high, most of all in the magnets Fe and FeSn, at 1.7 and 2.6 times the measured."}, "notes": ["BoltzTraP2 interpolated the bands from 13824 irreducible k-points. The sums over the Fermi surface are at 300 K, without spin–orbit coupling. The plasma frequency is Drude's, unscreened. All electrons are taken to have one mean free path λ, which isn't calculated. Correlations that make electrons heavier are left out."], "values": {"plasma_frequency_eV": 5.29, "rms_fermi_velocity_1e5_m_per_s": 7.84, "resistivity_times_mean_free_path_1e-16_ohm_m2": 14.7, "lowest_plasma_frequency_eV": 4.62, "highest_plasma_frequency_eV": 5.7, "resistivity_times_mean_free_path_along_best_axis_1e-16_ohm_m2": 12.5, "resistivity_times_mean_free_path_along_worst_axis_1e-16_ohm_m2": 19.3}, "structure": {"cell": {"a": 8.603, "b": 8.934, "c": 9.812}, "sites": [["Mg", "8l", 0, 0.2062, 0.1743], ["Mg", "8m", 0.2918, 0, 0.2512], ["Mg", "8n", 0.3097, 0.2826, 0], ["Zn", "4e", 0.1512, 0, 0], ["Zn", "4i", 0, 0, 0.3754], ["Sn", "2b", 0, 0.5, 0.5], ["Sn", "2d", 0.5, 0, 0.5]], "relaxed_in": "r²SCAN", "starting_structure": "a calculated one from the Alexandria database"}, "ground_state": {"method": "r²SCAN", "program": "dft", "energy_above_hull_meV_per_atom": 73, "magnetic_order": "none"}, "notes_on_the_results": {"notes": ["The plasma frequency is 5.70 eV along c, 5.50 along a and 4.62 along b, with a root mean square of 5.29. On their own k-mesh, these sums have 0.36 states per eV and atom at the Fermi level.", "The resistivity times λ is 12.5 × 10⁻¹⁶ Ω m² along c, 14.0 along a and 19.3 along b, with a harmonic mean of 14.7."]}, "run_times": {"this_property": ["r²SCAN single point with band energies, 22 runs (18 atoms, 5×5×5 k-mesh): from 10 s (bands at 38 k-points) to 3.5 min (bands at 1,728 k-points) on 16 vCPUs (Intel Xeon), summing to 42 min.", "BoltzTraP2, band interpolation and Boltzmann transport, 5 runs (18 atoms): from 5 s (7 bands, 38 irreducible k-points) to 31 s (8 bands, 1,728 irreducible k-points) on 4 vCPUs (AMD EPYC), summing to 79 s.", "BoltzTraP2, band interpolation and Boltzmann transport, 2 runs (18 atoms, 8 bands): 73 s (4,913 irreducible k-points) and 13 min (13,824 irreducible k-points) on 32 vCPUs (Intel Xeon).", "Together these used 19 vCPU-hours."]}}